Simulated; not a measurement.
{"formula": "Sr2NiH4", "space_group": "Pmmn", "property": "band gap", "method": {"name": "HSE06, without phonons or spin–orbit coupling, but for the values that name the coupling", "program": "dft", "known_error": "In our tests on eight compounds of Cr, Fe, Co or Ni without moments, HSE06's gap was always wider than the measured one, by 0.5 to 2.3 eV, about as much as it lay above plain r²SCAN's."}, "notes": ["HSE06's band edges were sought on its k-mesh, at points where the ground state's bands lie at or near their edges, and where its own levels pointed to a narrower gap. So a place that symmetry doesn't fix is usually taken from those bands, and is only rough.", "Coordinates of k are in the reciprocal axes of the conventional cell."], "caution": "The crystal's structure or ground state is in some doubt; see the notes after the results.", "structure": {"origin_choice": 2, "cell": {"a": 5.236, "b": 7.484, "c": 5.394}, "sites": [["Sr", "4e", 0.25, 0.5031, 0.2358], ["Ni", "2a", 0.25, 0.25, 0.7853], ["H", "4e", 0.25, 0.0505, 0.7012], ["H", "4f", 0.0157, 0.25, 0.9829]], "relaxed_in": "r²SCAN", "starting_structure": "a calculated one from the Alexandria database"}, "values": {"band_gap_eV": 1.48, "gap_type": "indirect", "valence_top_at": "near k = (0.33, 0, 0.5)", "conduction_bottom_at": "near k = (0, 0, 0.14)", "least_direct_gap_eV": 1.58, "least_direct_gap_at": "near k = (0, 0, 0.14)", "band_gap_with_spin_orbit_eV": 1.47}, "ground_state": {"method": "r²SCAN", "program": "dft", "energy_above_hull_meV_per_atom": 38, "band_gap_eV": 0.84, "magnetic_order": "none"}, "notes_on_the_results": {"notes": ["The gap with spin–orbit coupling is HSE06's, less the 0.01 eV that the coupling takes from the gap in r²SCAN on this structure.", "The remaining notes are on the crystal's structure and ground state.", "Another structure of this formula, one built by analogy with a form of Mg₂NiH₄, in space group C2/c, lies 6 meV per atom below the crystal."]}, "run_times": {"this_property": ["HSE06 single point with band energies (14 atoms, 90 k-points, bands at 9 k-points): 29 s on 16 vCPUs (Intel Xeon).", "r²SCAN+SOC single point with band energies (14 atoms, 72 k-points, with a search for the band edges over many further k-points): 25 s on 16 vCPUs (Intel Xeon).", "Together these used 14 vCPU-minutes.", "Of these, the runs added for a study of the band edges with spin–orbit coupling (methods run: r²SCAN+SOC) used 6.7 vCPU-minutes.", "A calculation may also rest on runs that weren't added for it."]}}